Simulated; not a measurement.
{"stack_from_the_bottom_up": "RuAl(110) | about 7.5 H atoms per nm² | RuAl(110)", "subject": "The electrical resistance and the adhesion of a join that holds foreign atoms, such as an etch, a precursor or the air leaves, as at the floor of a via in a chip's wiring.", "series": ["Conductors on both sides of about 7.5 H atoms per nm² (what changes is the conductor)", "About 7.5 foreign atoms per nm² between two crystals of RuAl(110) (what changes is their element)"], "method": {"structure": "Plane-wave PAW r²SCAN in our DFT code, at 0 K, with a smooth cutoff centred on 510 eV and no spin–orbit coupling. The slab has 105 atoms and 63 Å², with vacuum beyond it and a dipole correction. Its crystals share one plane lattice, at which each bulk was relaxed along the normal. Each lead's outer planes keep that bulk's spacing, and the upper ones move as one block. The rest was relaxed with 12 k-points in the plane and 0.2 eV of Gaussian smearing, without spin.", "search": "The learned potentials PET-MAD-XS and PET-MAD proposed forms, in 1,125 relaxations and short anneals. Those varied each crystal's translation and twin, the foreign atoms' places, those of a compound's unlike atoms, and the number of each lead's atoms at its face (by whole formula units), which come from or go to its bulk. 2 of 4 independent searches ended within 0.01 J/m² of PET-MAD's lowest. r²SCAN relaxed 12 forms, and the lowest that kept both leads' crystals whole is given. The faces, their orientation and the repeat were chosen, and the foreign atoms were kept at the join and from forming a gas's molecules, so their loss wasn't tried.", "resistance": "Landauer transmission at zero bias between two semi-infinite perfect crystals, from plane-wave PAW DFT in our DFT code, in r²SCAN, PBEsol and LAK (the meta-GGA of Lebeda, Aschebrock and Kümmel), all on one structure. The junction's potential comes from a slab of 205 atoms, with about 15 Å or more of each crystal, k-points that span 38 Å or more, a Gaussian smearing of 0.1 eV and no search for lower electronic states. Each crystal's potential comes from a bulk run of its own. The plane waves fade out smoothly around 510 eV in r²SCAN, 480 eV in PBEsol and 570 eV in LAK. The conductance per area, G, is averaged over the electrons' energies at 300 K, with the atoms at rest, and is summed over 86 inequivalent k-points in r²SCAN, on a fixed mesh of 14×12. With G₁ and G₂ the perfect crystals' ballistic conductances, the specific resistance is 1/G − (1/G₁ + 1/G₂)/2, a formula that takes the arriving electrons' directions to be randomised. 1 fΩ m² is 10⁻¹⁵ Ω m².", "adhesion": "The work of separation is the least that was found for a cut at the join, with the foreign atoms free to take any place on either face, so a fast crack may need more. The leads' atoms only relax after each such move, though that can rebuild a face. None comes from or goes to the bulk on parting, so the faces keep any vacancies of the join. The potentials relaxed 752 partings, and r²SCAN their best 6. Those came from two independent searches, whose works agreed within 0.01 J/m². They tried other places for the foreign atoms only in cuts that ran among them or within about a plane of the nearest, though then from any depth, and only relaxed the other cuts. Each half keeps the stack's plane lattice, and was shaken and relaxed by r²SCAN, with no other search for reconstructions. The energies are single points with 26 k-points and 0.15 eV of smearing, extrapolated to none, each with a search for lower electronic states, which tries other magnetic orders in r²SCAN only. PBEsol and RPBE use r²SCAN's structures, scaled evenly to their own mean volume of the two leads."}, "checks_and_errors": {"resistance": "This method missed its lab check. On sharp joins of 27 pairs of elemental metals, the main method differed from the resistances measured in cold, mostly sputtered multilayers by a factor of 1.8 on average, with 16 too high, and several off by over threefold. A magnet counted by a quarter of the sum of its two spins' resistances. Without the 4 pairs that mix most in those samples the mean factor was 1.6. Where two pairs' measurements differ by over 75%, it ordered them rightly 83% of the time. Through a layer of h-BN it was many orders of magnitude under the one measurement, whose transferred sheet may not have been in clean contact. We found no usable measurement for a conducting liner, a residue or a compound's join. As a second code, SIESTA with TBtrans repeated 88 of our smaller junctions in PBEsol, on the same structures and by the same formula. Of those, 53 had a liner or residue, and 81 were drawn at random. It gave no result on 2 more. It hadn't finished 2 more. Our DFT code's whole resistance differed from SIESTA's by a median 1.9%, and by at most 17%.", "adhesion": "Works of adhesion missed our lab check, on 12 similar pairs, nearly all with Cu. Clean cells at 0 K differed from the measurements, most of which were made hot, by 99% of their size on average (10 too high).", "our_tests_of_these_stacks": "In 12 stacks, longer leads with refined k-points moved the resistance by under 4%, but by 9% through graphene. In eight, denser k-points moved the work by under 1%. The structure is far less sure. Nearly tied forms have differed twofold in resistance. In ten such joins a repeat of 1.6 to 2 times the area, with nearly the same amount, changed the resistance by a median 11% and by up to 33%. It changed the work by a median 11% and by up to 43%, except that the weakest join's doubled. Those changes include any misses of the searches. In 12 drawn at random, a search of twice the effort from another seed ended over 0.01 J/m² lower twice and higher twice, by up to 0.09 J/m² (about 4% of a typical work). ", "limits": "A join with foreign atoms is in the lowest form that was found with the conductors' faces free to rearrange, and not as a process would leave it. Leads of one conductor are aligned or twinned, so their clean join has no ordinary grain boundary and little or no resistance, whereas two conductors' has its own. The repeat is too small for wide islands. Semilocal functionals can make an oxide or a halide conduct too well."}, "layers_in_r²SCAN": {"lower RuAl": {"crystal": "CsCl type", "surface_cells": 5, "principal_strains_in_the_plane_percent": [0.0, 0.0], "strain_along_the_normal_percent": 0.0}, "H": {"atoms": {"H": 5}, "atoms_per_nm2": 7.9, "range_of_their_heights_A": 2.72}, "upper RuAl": {"crystal": "CsCl type", "surface_cells": 5, "principal_strains_in_the_plane_percent": [0.0, 0.0], "strain_along_the_normal_percent": 0.0, "least_angle_between_its_closest_rows_and_those_of_the_crystal_below_deg": 0}, "the_conductor's_atoms_at_the_join_beyond_two_perfect_faces": 0}, "resistance": {"by_method": {"r²SCAN": {"specific_resistance_fOhm_m2": 0.258, "conductance_per_fOhm_m2": 1.006, "perfect_crystal's_ballistic_conductance_per_fOhm_m2": 1.36, "percent_of_channels_reflected": 26.0, "change_in_the_resistance_on_every_other_k_point_percent": 0.5}, "PBEsol": {"specific_resistance_fOhm_m2": 0.236, "conductance_per_fOhm_m2": 1.033, "perfect_crystal's_ballistic_conductance_per_fOhm_m2": 1.36, "percent_of_channels_reflected": 24.3, "change_in_the_resistance_on_every_other_k_point_percent": 2.4}, "LAK": {"specific_resistance_fOhm_m2": 0.28, "conductance_per_fOhm_m2": 0.9825, "perfect_crystal's_ballistic_conductance_per_fOhm_m2": 1.35, "percent_of_channels_reflected": 27.5, "change_in_the_resistance_on_every_other_k_point_percent": 1.0}}, "range_across_methods_as_percent_of_their_mean": 17.0, "what_it_adds_to_a_via_of_10_by_10_nm_in_r²SCAN_ohm": 2.58}, "adhesion": {"the weakest cut": {"work_of_separation_J_m2": {"r²SCAN": 3.48, "PBEsol": 3.69, "RPBE": 2.85}, "H_atoms_on_each_half": {"lower": 4, "upper": 1}, "outer_layers_of_each_relaxed_half_ending_at_its_face": {"lower": "5 Al + 5 Ru / 5 Al + 5 Ru / 4 H", "upper": "5 Al + 5 Ru / 5 Al + 5 Ru / 1 H"}, "work_functions_of_the_parted_faces_in_r²SCAN_eV": {"lower half": 4.94, "upper half": 4.73}}}, "other_low_forms": [{"r²SCAN_energy_over_the_given_form_J_m2": 0.004, "r²SCAN_specific_resistance_fOhm_m2": 0.292}, {"r²SCAN_energy_over_the_given_form_J_m2": 0.005, "r²SCAN_specific_resistance_fOhm_m2": 0.295}], "with_copper_for_comparison": {"Cu(111) | about 7.5 H atoms per nm² | Cu(111)": {"specific_resistance_fOhm_m2": {"r²SCAN": 0.146, "PBEsol": 0.135, "LAK": 0.157}, "work_of_separation_J_m2": {"r²SCAN": 2.2, "PBEsol": 2.46, "RPBE": 1.49}}}, "bonds_and_charges_in_r²SCAN": {"H": {"its_atoms": {"H": {"atoms": 5, "mean_bader_charge_e": -0.5, "mean_hirshfeld_moment_muB": 0.0}}, "their_neighbours": {"H-H": {"shortest_A": 1.83}, "H-Al": {"shortest_A": 1.85}, "H-Ru": {"shortest_A": 1.66, "within_2.11_A": {"for_each_atom": 2.0, "mean_A": 1.67}}}, "the_leads'_atoms_within_its_range_of_heights": {"Ru": {"atoms": 5, "mean_bader_charge_e": -1.88, "mean_hirshfeld_moment_muB": 0.01}, "Al": {"atoms": 5, "mean_bader_charge_e": 2.15, "mean_hirshfeld_moment_muB": 0.0}}, "the_leads'_atoms_that_it_touches_beyond_that_range": {"Ru": {"atoms": 5, "mean_bader_charge_e": -1.71, "mean_hirshfeld_moment_muB": 0.0}}}, "the leads' deeper relaxed planes": {"lower RuAl": {"Al": {"atoms": 10, "mean_bader_charge_e": 2.12, "mean_hirshfeld_moment_muB": 0.0}, "Ru": {"atoms": 10, "mean_bader_charge_e": -2.15, "mean_hirshfeld_moment_muB": -0.01}}, "upper RuAl": {"Ru": {"atoms": 8, "mean_bader_charge_e": -2.18, "mean_hirshfeld_moment_muB": 0.0}, "Al": {"atoms": 10, "mean_bader_charge_e": 2.13, "mean_hirshfeld_moment_muB": 0.0}}}, "net_bader_charge_e_per_nm2": {"H": -4.0}}, "notes": ["From the bottom up, the repeat's layers of atoms around the H are 5 Al + 5 Ru / 5 Al + 5 Ru / 4 H / 5 Al + 5 Ru / 5 Al + 5 Ru + 1 H / 5 Al + 5 Ru, with 2.1, 1.1, 1.1, 2.1 and 2.2 Å between their mean heights. The plane there that the fewest bonds between the leads' atoms cross has 84% as many as in the lower crystal, counting a bond as fading from 2.66 to 2.97 Å.", "r²SCAN found moments of up to 0.3 μB in the stack, 0.3 μB in the lower half and 0.4 μB in the upper half, counting the slab's far faces. The other methods' single points lost them, so those moments may be an artefact of r²SCAN."], "structure": {"about": "The relaxed slab. Its first 20 atoms and its next 20 are perfect crystal, which the lower and the upper lead continue.", "cell_A": [[7.3069, 0.0, 0.0], [2.4356, 8.6113, 0.0], [0.0, 0.0, 33.0]], "atoms_A": [["Al", 7.307, 2.583, 8.609], ["Al", 2.436, 6.028, 8.609], ["Al", 2.436, 0.861, 8.609], ["Al", 4.871, 4.306, 8.609], ["Al", 7.307, 7.75, 8.609], ["Ru", 4.871, 1.722, 8.609], ["Ru", 7.307, 5.167, 8.609], ["Ru", 0.0, 0.0, 8.609], ["Ru", 2.436, 3.445, 8.609], ["Ru", 4.871, 6.889, 8.609], ["Al", 6.089, 0.861, 6.5], ["Al", 1.218, 4.306, 6.5], ["Al", 3.653, 7.75, 6.5], ["Al", 3.653, 2.583, 6.5], ["Al", 6.089, 6.028, 6.5], ["Ru", 3.653, 0.0, 6.5], ["Ru", 6.089, 3.445, 6.5], ["Ru", 8.525, 6.889, 6.5], ["Ru", 1.218, 1.722, 6.5], ["Ru", 3.653, 5.167, 6.5], ["Ru", 8.517, 6.882, 23.511], ["Ru", 1.21, 1.715, 23.511], ["Ru", 3.646, 5.159, 23.511], ["Ru", 3.646, -0.007, 23.511], ["Ru", 6.081, 3.437, 23.511], ["Al", 3.646, 7.743, 23.511], ["Al", 3.646, 2.576, 23.511], ["Al", 6.081, 6.02, 23.511], ["Al", 6.081, 0.854, 23.511], ["Al", 1.21, 4.298, 23.511], ["Ru", -0.008, -0.007, 25.62], ["Ru", 2.428, 3.437, 25.62], ["Ru", 4.864, 6.882, 25.62], ["Ru", 4.864, 1.715, 25.62], ["Ru", 7.299, 5.159, 25.62], ["Al", 2.428, 0.854, 25.62], ["Al", 4.864, 4.298, 25.62], ["Al", 7.299, 7.743, 25.62], ["Al", 7.299, 2.576, 25.62], ["Al", 2.428, 6.02, 25.62], ["Al", 3.641, 7.722, 14.969], ["Al", 3.703, 2.674, 14.823], ["Al", 6.089, 6.027, 14.991], ["Al", 6.038, 0.77, 14.823], ["Al", 1.231, 4.336, 14.973], ["Ru", 8.509, 6.886, 14.957], ["Ru", 1.218, 1.723, 14.884], ["Ru", 3.668, 5.168, 14.958], ["Ru", 6.058, 8.585, 14.943], ["Ru", 6.12, 3.471, 14.944], ["Al", 2.436, 6.028, 12.845], ["Al", 2.45, 0.858, 12.802], ["Al", 4.868, 4.314, 12.817], ["Al", 7.31, 7.741, 12.817], ["Al", 7.292, 2.586, 12.802], ["Ru", 7.305, 5.163, 12.842], ["Ru", 2.458, 8.602, 12.811], ["Ru", 2.412, 3.455, 12.811], ["Ru", 4.874, 6.892, 12.841], ["Ru", 4.871, 1.722, 12.796], ["Al", 8.515, 4.312, 10.705], ["Al", 3.663, 7.744, 10.705], ["Al", 3.647, 2.588, 10.703], ["Al", 6.089, 6.028, 10.719], ["Al", 6.096, 0.857, 10.703], ["Ru", 6.085, 3.446, 10.703], ["Ru", 8.528, 6.888, 10.71], ["Ru", 1.218, 1.722, 10.702], ["Ru", 3.65, 5.168, 10.71], ["Ru", 3.658, -0.001, 10.703], ["Ru", 4.865, 1.72, 17.221], ["Ru", 7.317, 5.174, 17.125], ["Ru", 9.707, 8.586, 17.163], ["Ru", 2.464, 3.474, 17.17], ["Ru", 4.866, 6.879, 17.122], ["Al", 7.352, 2.678, 17.288], ["Al", 2.454, 6.052, 16.993], ["Al", 2.383, 0.762, 17.283], ["Al", 4.886, 4.336, 17.115], ["Al", 7.291, 7.72, 17.119], ["Ru", 6.032, 3.449, 19.294], ["Ru", 8.498, 6.918, 19.278], ["Ru", 1.209, 1.699, 19.314], ["Ru", 3.681, 5.137, 19.278], ["Ru", 6.114, 8.588, 19.295], ["Al", 8.448, 4.233, 19.333], ["Al", 3.668, 7.735, 19.285], ["Al", 3.621, 2.562, 19.314], ["Al", 6.093, 6.023, 19.254], ["Al", 6.095, 0.869, 19.309], ["Ru", 7.294, 5.162, 21.412], ["Ru", 2.433, 8.601, 21.411], ["Ru", 2.423, 3.435, 21.418], ["Ru", 4.865, 6.878, 21.405], ["Ru", 4.863, 1.713, 21.417], ["Al", 2.427, 6.019, 21.411], ["Al", 2.436, 0.846, 21.412], ["Al", 4.858, 4.296, 21.427], ["Al", 7.299, 7.739, 21.424], ["Al", 7.289, 2.578, 21.412], ["H", 5.941, 2.241, 16.05], ["H", 2.282, 2.253, 16.065], ["H", 3.786, 1.206, 16.049], ["H", 7.452, 1.203, 16.06], ["H", 2.174, 5.659, 18.774]]}, "run_times": ["r²SCAN relaxation of a bulk crystal, in our DFT code (2 atoms): 8 s on 16 vCPUs (AMD EPYC).", "r²SCAN relaxation of the bulk crystals on their common plane lattice, in our DFT code (2 atoms): 15 s on 16 vCPUs (AMD EPYC).", "search for the stack's forms with the learned potentials PET-MAD-XS and PET-MAD, 4 runs (105 atoms): 1,422 to 2,899 s each on 16 vCPUs (AMD EPYC).", "r²SCAN relaxation of the stack, in our DFT code, 12 runs (105 atoms): 154 to 326 s each on 16 vCPUs (AMD EPYC, Intel Xeon).", "r²SCAN single point, in our DFT code, 5 runs (41 to 105 atoms): 896 to 3,507 s each on 16 vCPUs (AMD EPYC, Intel Xeon).", "search for the weakest cut with the learned potentials PET-MAD-XS and PET-MAD, 2 runs (105 atoms): 202 to 226 s each on 16 vCPUs (Intel Xeon).", "r²SCAN relaxation of one of the parted halves, in our DFT code, 12 runs (41 to 64 atoms): 33 to 173 s each on 16 vCPUs (AMD EPYC, Intel Xeon).", "PBEsol relaxation of a bulk crystal, in our DFT code (2 atoms): 12 s on 16 vCPUs (AMD EPYC).", "PBEsol single point, in our DFT code, 2 runs (41 to 64 atoms): 81 to 291 s each on 16 vCPUs (AMD EPYC, Intel Xeon).", "RPBE relaxation of a bulk crystal, in our DFT code (2 atoms): 10 s on 16 vCPUs (AMD EPYC).", "RPBE single point, in our DFT code, 2 runs (41 to 64 atoms): 130 to 172 s each on 16 vCPUs (AMD EPYC, Intel Xeon).", "PBEsol single point, in our DFT code (105 atoms): 147 s on 32 vCPUs (AMD EPYC).", "RPBE single point, in our DFT code (105 atoms): 160 s on 32 vCPUs (AMD EPYC).", "r²SCAN transmission in our DFT code, 3 runs (205 atoms): 744 to 1,286 s each on 32 vCPUs (AMD EPYC, Intel Xeon).", "PBEsol transmission in our DFT code (205 atoms): 786 s on 32 vCPUs (AMD EPYC).", "LAK transmission in our DFT code (205 atoms): 825 s on 32 vCPUs (AMD EPYC)."]}